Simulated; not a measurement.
{"series": "recombinative desorption, as the crystal changes (reaction: Cl* + H* → HCl(g); face: (001)-2×1; cover of the other sites: none; site: facing atoms of two dimer rows)", "what_changes": "the crystal", "about": "These values are gathered from the members' own records, and the series may have further members that aren't given here. A pair of members is compared in the methods that have both. The methods disagree on it if two put it in opposite orders, each by more than any stated margin, and it's otherwise too close to tell if one is within that margin. Signs are counted likewise. A percentage is null where the mean size is within the margin. Agreement between methods doesn't show that they're right.", "quantities": [{"quantity": "the barrier from the lowest earlier minimum on the surface to the saddle, in eV", "methods_and_checks": ["Plane-wave PAW DFT on slabs in the DFT code, with no zero-point terms. A learned potential proposed the structures, r²SCAN+rVV10 converged them, and any other method is a single point on those. This sort of step missed our check against measurements. Against 6 measured barriers to the desorption of H₂ from Si, Ge and diamond, and of HCl and HBr from Ge, with zero-point terms added and the lowest of our mechanisms for each, r²SCAN+rVV10 was off by 0.33 eV on average (15% of their mean size), and too high in 4. On the same structures the error was 0.34 eV (15%) in HSE06-D3(BJ), 0.43 eV (19%) in rev-vdW-DF2, 0.49 eV (21%) in RPBE. Of 8 differences over 0.3 eV between those cases, r²SCAN+rVV10 had the right sign in 8, and was off by 0.63 eV (39%) on average. Most of the references rest on desorption peaks with an assumed prefactor, and are uncertain by about 15%. The largest misses, on diamond, are each for one mechanism. RPBE has no dispersion term, so can put a state that dispersion binds, as it does a large adsorbed molecule, far too high. The methods' agreement is therefore also counted without it."], "members": [{"member": "Ge, at facing atoms of two dimer rows (Ge–Cl and Ge–H)", "r²SCAN+rVV10": 1.38, "HSE06-D3(BJ)": 1.37, "rev-vdW-DF2": 1.11, "RPBE": 1.18}, {"member": "Si, at facing atoms of two dimer rows (Si–Cl and Si–H)", "note": "Its own record lists a doubt.", "r²SCAN+rVV10": 2.35, "HSE06-D3(BJ)": 2.21, "rev-vdW-DF2": 1.88, "RPBE": 1.94}], "agreement": {"margin": 0.03, "all methods but RPBE": {"on_each_member's_sign": {"agree": 2, "disagree": 0}, "on_each_pair's_order": {"agree": 1, "disagree": 0}}, "all methods": {"on_each_member's_sign": {"agree": 2, "disagree": 0}, "on_each_pair's_order": {"agree": 1, "disagree": 0}}, "HSE06-D3(BJ) against r²SCAN+rVV10": {"on_each_member's_sign": {"agree": 2, "disagree": 0}, "on_each_pair's_order": {"agree": 1, "disagree": 0}, "mean_difference": -0.075, "mean_absolute_difference_as_percent_of_the_mean_size": 4.0, "mean_absolute_difference_in_changes_between_members_as_percent_of_their_mean_size": 13.4}, "rev-vdW-DF2 against r²SCAN+rVV10": {"on_each_member's_sign": {"agree": 2, "disagree": 0}, "on_each_pair's_order": {"agree": 1, "disagree": 0}, "mean_difference": -0.37, "mean_absolute_difference_as_percent_of_the_mean_size": 19.8, "mean_absolute_difference_in_changes_between_members_as_percent_of_their_mean_size": 20.6}, "RPBE against r²SCAN+rVV10": {"on_each_member's_sign": {"agree": 2, "disagree": 0}, "on_each_pair's_order": {"agree": 1, "disagree": 0}, "mean_difference": -0.305, "mean_absolute_difference_as_percent_of_the_mean_size": 16.4, "mean_absolute_difference_in_changes_between_members_as_percent_of_their_mean_size": 21.6}}}, {"quantity": "the largest rise on the whole way from the reactants to the products, any desorption included, in eV", "methods_and_checks": ["Plane-wave PAW DFT on slabs in the DFT code, with no zero-point terms. A learned potential proposed the structures, r²SCAN+rVV10 converged them, and any other method is a single point on those. This sort of step missed our check against measurements. Against 6 measured barriers to the desorption of H₂ from Si, Ge and diamond, and of HCl and HBr from Ge, with zero-point terms added and the lowest of our mechanisms for each, r²SCAN+rVV10 was off by 0.33 eV on average (15% of their mean size), and too high in 4. On the same structures the error was 0.34 eV (15%) in HSE06-D3(BJ), 0.43 eV (19%) in rev-vdW-DF2, 0.49 eV (21%) in RPBE. Of 8 differences over 0.3 eV between those cases, r²SCAN+rVV10 had the right sign in 8, and was off by 0.63 eV (39%) on average. Most of the references rest on desorption peaks with an assumed prefactor, and are uncertain by about 15%. The largest misses, on diamond, are each for one mechanism. RPBE has no dispersion term, so can put a state that dispersion binds, as it does a large adsorbed molecule, far too high. The methods' agreement is therefore also counted without it."], "members": [{"member": "Ge, at facing atoms of two dimer rows (Ge–Cl and Ge–H)", "r²SCAN+rVV10": 1.64, "HSE06-D3(BJ)": 1.55, "rev-vdW-DF2": 1.33, "RPBE": 1.18}, {"member": "Si, at facing atoms of two dimer rows (Si–Cl and Si–H)", "note": "Its own record lists a doubt.", "r²SCAN+rVV10": 2.75, "HSE06-D3(BJ)": 2.6, "rev-vdW-DF2": 2.28, "RPBE": 1.94}], "agreement": {"margin": 0.03, "all methods but RPBE": {"on_each_member's_sign": {"agree": 2, "disagree": 0}, "on_each_pair's_order": {"agree": 1, "disagree": 0}}, "all methods": {"on_each_member's_sign": {"agree": 2, "disagree": 0}, "on_each_pair's_order": {"agree": 1, "disagree": 0}}, "HSE06-D3(BJ) against r²SCAN+rVV10": {"on_each_member's_sign": {"agree": 2, "disagree": 0}, "on_each_pair's_order": {"agree": 1, "disagree": 0}, "mean_difference": -0.12, "mean_absolute_difference_as_percent_of_the_mean_size": 5.5, "mean_absolute_difference_in_changes_between_members_as_percent_of_their_mean_size": 5.4}, "rev-vdW-DF2 against r²SCAN+rVV10": {"on_each_member's_sign": {"agree": 2, "disagree": 0}, "on_each_pair's_order": {"agree": 1, "disagree": 0}, "mean_difference": -0.39, "mean_absolute_difference_as_percent_of_the_mean_size": 17.8, "mean_absolute_difference_in_changes_between_members_as_percent_of_their_mean_size": 14.4}, "RPBE against r²SCAN+rVV10": {"on_each_member's_sign": {"agree": 2, "disagree": 0}, "on_each_pair's_order": {"agree": 1, "disagree": 0}, "mean_difference": -0.635, "mean_absolute_difference_as_percent_of_the_mean_size": 28.9, "mean_absolute_difference_in_changes_between_members_as_percent_of_their_mean_size": 31.5}}}, {"quantity": "the reaction energy, in eV", "methods_and_checks": ["Plane-wave PAW DFT on slabs in the DFT code, with no zero-point terms. A learned potential proposed the structures, r²SCAN+rVV10 converged them, and any other method is a single point on those. This sort of step missed our check against measurements. Against 6 measured barriers to the desorption of H₂ from Si, Ge and diamond, and of HCl and HBr from Ge, with zero-point terms added and the lowest of our mechanisms for each, r²SCAN+rVV10 was off by 0.33 eV on average (15% of their mean size), and too high in 4. On the same structures the error was 0.34 eV (15%) in HSE06-D3(BJ), 0.43 eV (19%) in rev-vdW-DF2, 0.49 eV (21%) in RPBE. Of 8 differences over 0.3 eV between those cases, r²SCAN+rVV10 had the right sign in 8, and was off by 0.63 eV (39%) on average. Most of the references rest on desorption peaks with an assumed prefactor, and are uncertain by about 15%. The largest misses, on diamond, are each for one mechanism. RPBE has no dispersion term, so can put a state that dispersion binds, as it does a large adsorbed molecule, far too high. The methods' agreement is therefore also counted without it."], "members": [{"member": "Ge, at facing atoms of two dimer rows (Ge–Cl and Ge–H)", "r²SCAN+rVV10": 1.64, "HSE06-D3(BJ)": 1.55, "rev-vdW-DF2": 1.33, "RPBE": 0.99}, {"member": "Si, at facing atoms of two dimer rows (Si–Cl and Si–H)", "note": "Its own record lists a doubt.", "r²SCAN+rVV10": 2.75, "HSE06-D3(BJ)": 2.6, "rev-vdW-DF2": 2.28, "RPBE": 1.94}], "agreement": {"margin": 0.03, "all methods but RPBE": {"on_each_member's_sign": {"agree": 2, "disagree": 0}, "on_each_pair's_order": {"agree": 1, "disagree": 0}}, "all methods": {"on_each_member's_sign": {"agree": 2, "disagree": 0}, "on_each_pair's_order": {"agree": 1, "disagree": 0}}, "HSE06-D3(BJ) against r²SCAN+rVV10": {"on_each_member's_sign": {"agree": 2, "disagree": 0}, "on_each_pair's_order": {"agree": 1, "disagree": 0}, "mean_difference": -0.12, "mean_absolute_difference_as_percent_of_the_mean_size": 5.5, "mean_absolute_difference_in_changes_between_members_as_percent_of_their_mean_size": 5.4}, "rev-vdW-DF2 against r²SCAN+rVV10": {"on_each_member's_sign": {"agree": 2, "disagree": 0}, "on_each_pair's_order": {"agree": 1, "disagree": 0}, "mean_difference": -0.39, "mean_absolute_difference_as_percent_of_the_mean_size": 17.8, "mean_absolute_difference_in_changes_between_members_as_percent_of_their_mean_size": 14.4}, "RPBE against r²SCAN+rVV10": {"on_each_member's_sign": {"agree": 2, "disagree": 0}, "on_each_pair's_order": {"agree": 1, "disagree": 0}, "mean_difference": -0.73, "mean_absolute_difference_as_percent_of_the_mean_size": 33.3, "mean_absolute_difference_in_changes_between_members_as_percent_of_their_mean_size": 14.4}}}]}